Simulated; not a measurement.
{"series": "Core levels after adsorption of SiMe3Cl on bare Al₂O₃", "what_changes": "its form and face", "about": "These values are gathered from the members' own records, and the series may have further members that aren't given here. A pair of members is compared in the methods that have both. The methods disagree on it if two put it in opposite orders, each by more than any stated margin, and it's otherwise too close to tell if one is within that margin. Signs are counted likewise. A percentage is null where the mean size is within the margin. Agreement between methods doesn't show that they're right.", "quantities": [{"quantity": "Si 2p3/2 binding energy from the clean face's vacuum level, in eV", "methods_and_checks": ["Plane-wave PAW DFT in VASP 6.6.1, as the difference of total energies with and without a core hole, corrected on a surface for the hole's periodic images. Each functional takes the same structure, which r²SCAN+rVV10 in our DFT code relaxed, mostly from a learned potential's proposal. Each element's binding energies are tied to one measured line, so the functionals' agreement on their size shows little, and it's their changes between members that test them. The runs have a frozen core, and on our test molecules r²SCAN's 2p shifts of Al, Si, P and S were on average 6 to 7% larger than all-electron PySCF's, by up to 0.6 eV, and some metals' were off by as large a share or more. A small shift whose initial- and final-state parts nearly cancel can be off by a larger one. A member with unlike atoms of an element gives the sort that its note names. Unless the quantity names an element, that atom can be of another element from one member to the next, as the one that binds comes first. Outside metals each face has its own zero, its vacuum level, so a change of binding energy between faces includes that of their potentials, and spectra wouldn't show it as it stands. Members can differ in their site and coverage, and their own records have the known errors."], "members": [{"member": "bare α-Al₂O₃(0001)", "note": "2p3/2 of Si in SiMe3Cl, bonded to 3 C and Cl; its sort is unchecked against measurements", "r²SCAN": 107.04, "HSE06": 107.09, "PBEsol": 106.97}, {"member": "bare α-Al₂O₃(1-102)", "note": "2p3/2 of Si in SiMe3Cl, bonded to 3 C and Cl; its sort is unchecked against measurements", "r²SCAN": 106.94, "HSE06": 106.98, "PBEsol": 106.85}, {"member": "bare amorphous Al₂O₃", "note": "2p3/2 of Si in SiMe3Cl, bonded to 3 C and Cl; its sort is unchecked against measurements", "r²SCAN": 107.48, "HSE06": 107.54, "PBEsol": 107.38}], "agreement": {"margin": 0.1, "all methods": {"on_each_member's_sign": {"agree": 3, "disagree": 0}, "on_each_pair's_order": {"agree": 2, "disagree": 0, "too_close_to_tell": 1}}, "HSE06 against r²SCAN": {"on_each_member's_sign": {"agree": 3, "disagree": 0}, "on_each_pair's_order": {"agree": 2, "disagree": 0, "too_close_to_tell": 1}, "mean_difference": 0.05, "mean_absolute_difference_as_percent_of_the_mean_size": 0.0, "mean_absolute_difference_in_changes_between_members_as_percent_of_their_mean_size": 3.7}, "PBEsol against r²SCAN": {"on_each_member's_sign": {"agree": 3, "disagree": 0}, "on_each_pair's_order": {"agree": 2, "disagree": 0, "too_close_to_tell": 1}, "mean_difference": -0.0867, "mean_absolute_difference_as_percent_of_the_mean_size": 0.1, "mean_absolute_difference_in_changes_between_members_as_percent_of_their_mean_size": 5.6}}}, {"quantity": "shift from free SiMe3Cl's Si bonded to 3 C and Cl, in eV", "methods_and_checks": ["Plane-wave PAW DFT in VASP 6.6.1, as the difference of total energies with and without a core hole, corrected on a surface for the hole's periodic images. Each functional takes the same structure, which r²SCAN+rVV10 in our DFT code relaxed, mostly from a learned potential's proposal. Each element's binding energies are tied to one measured line, so the functionals' agreement on their size shows little, and it's their changes between members that test them. The runs have a frozen core, and on our test molecules r²SCAN's 2p shifts of Al, Si, P and S were on average 6 to 7% larger than all-electron PySCF's, by up to 0.6 eV, and some metals' were off by as large a share or more. A small shift whose initial- and final-state parts nearly cancel can be off by a larger one. A member with unlike atoms of an element gives the sort that its note names. Unless the quantity names an element, that atom can be of another element from one member to the next, as the one that binds comes first. Outside metals each face has its own zero, its vacuum level, so a change of binding energy between faces includes that of their potentials, and spectra wouldn't show it as it stands. Members can differ in their site and coverage, and their own records have the known errors."], "members": [{"member": "bare α-Al₂O₃(0001)", "note": "2p3/2 of Si in SiMe3Cl, bonded to 3 C and Cl; counted from free SiMe3Cl's Si bonded to 3 C and Cl; its sort is unchecked against measurements", "r²SCAN": 0.12, "HSE06": 0.14, "PBEsol": 0.08}, {"member": "bare α-Al₂O₃(1-102)", "note": "2p3/2 of Si in SiMe3Cl, bonded to 3 C and Cl; counted from free SiMe3Cl's Si bonded to 3 C and Cl; its sort is unchecked against measurements", "r²SCAN": 0.03, "HSE06": 0.03, "PBEsol": -0.04}, {"member": "bare amorphous Al₂O₃", "note": "2p3/2 of Si in SiMe3Cl, bonded to 3 C and Cl; counted from free SiMe3Cl's Si bonded to 3 C and Cl; its sort is unchecked against measurements", "r²SCAN": 0.56, "HSE06": 0.59, "PBEsol": 0.48}], "agreement": {"margin": 0.1, "all methods": {"on_each_member's_sign": {"agree": 1, "disagree": 0, "too_close_to_tell": 2}, "on_each_pair's_order": {"agree": 2, "disagree": 0, "too_close_to_tell": 1}}, "HSE06 against r²SCAN": {"on_each_member's_sign": {"agree": 2, "disagree": 0, "too_close_to_tell": 1}, "on_each_pair's_order": {"agree": 2, "disagree": 0, "too_close_to_tell": 1}, "mean_difference": 0.0167, "mean_absolute_difference_as_percent_of_the_mean_size": 7.0, "mean_absolute_difference_in_changes_between_members_as_percent_of_their_mean_size": 5.7}, "PBEsol against r²SCAN": {"on_each_member's_sign": {"agree": 1, "disagree": 0, "too_close_to_tell": 2}, "on_each_pair's_order": {"agree": 2, "disagree": 0, "too_close_to_tell": 1}, "mean_difference": -0.0633, "mean_absolute_difference_as_percent_of_the_mean_size": 26.8, "mean_absolute_difference_in_changes_between_members_as_percent_of_their_mean_size": 7.5}}}, {"quantity": "Cl 2p3/2 binding energy from the clean face's vacuum level, in eV", "methods_and_checks": ["Plane-wave PAW DFT in VASP 6.6.1, as the difference of total energies with and without a core hole, corrected on a surface for the hole's periodic images. Each functional takes the same structure, which r²SCAN+rVV10 in our DFT code relaxed, mostly from a learned potential's proposal. Each element's binding energies are tied to one measured line, so the functionals' agreement on their size shows little, and it's their changes between members that test them. The runs have a frozen core, and on our test molecules r²SCAN's 2p shifts of Al, Si, P and S were on average 6 to 7% larger than all-electron PySCF's, by up to 0.6 eV, and some metals' were off by as large a share or more. A small shift whose initial- and final-state parts nearly cancel can be off by a larger one. A member with unlike atoms of an element gives the sort that its note names. Unless the quantity names an element, that atom can be of another element from one member to the next, as the one that binds comes first. Outside metals each face has its own zero, its vacuum level, so a change of binding energy between faces includes that of their potentials, and spectra wouldn't show it as it stands. Members can differ in their site and coverage, and their own records have the known errors."], "members": [{"member": "bare α-Al₂O₃(0001)", "note": "2p3/2 of Cl in SiMe3Cl, bonded to Si, and to Al of the surface; its sort is unchecked against measurements", "r²SCAN": 205.98, "HSE06": 205.96, "PBEsol": 205.92}, {"member": "bare α-Al₂O₃(1-102)", "note": "2p3/2 of Cl in SiMe3Cl, bonded to Si, and to Al of the surface; its sort is unchecked against measurements", "r²SCAN": 205.55, "HSE06": 205.51, "PBEsol": 205.48}, {"member": "bare amorphous Al₂O₃", "note": "2p3/2 of Cl in SiMe3Cl, bonded to Si, and to Al of the surface; its sort is unchecked against measurements", "r²SCAN": 206.37, "HSE06": 206.36, "PBEsol": 206.27}], "agreement": {"margin": 0.1, "all methods": {"on_each_member's_sign": {"agree": 3, "disagree": 0}, "on_each_pair's_order": {"agree": 3, "disagree": 0}}, "HSE06 against r²SCAN": {"on_each_member's_sign": {"agree": 3, "disagree": 0}, "on_each_pair's_order": {"agree": 3, "disagree": 0}, "mean_difference": -0.0233, "mean_absolute_difference_as_percent_of_the_mean_size": 0.0, "mean_absolute_difference_in_changes_between_members_as_percent_of_their_mean_size": 3.7}, "PBEsol against r²SCAN": {"on_each_member's_sign": {"agree": 3, "disagree": 0}, "on_each_pair's_order": {"agree": 3, "disagree": 0}, "mean_difference": -0.0767, "mean_absolute_difference_as_percent_of_the_mean_size": 0.0, "mean_absolute_difference_in_changes_between_members_as_percent_of_their_mean_size": 4.9}}}, {"quantity": "shift from free SiMe3Cl's Cl bonded to Si, in eV", "methods_and_checks": ["Plane-wave PAW DFT in VASP 6.6.1, as the difference of total energies with and without a core hole, corrected on a surface for the hole's periodic images. Each functional takes the same structure, which r²SCAN+rVV10 in our DFT code relaxed, mostly from a learned potential's proposal. Each element's binding energies are tied to one measured line, so the functionals' agreement on their size shows little, and it's their changes between members that test them. The runs have a frozen core, and on our test molecules r²SCAN's 2p shifts of Al, Si, P and S were on average 6 to 7% larger than all-electron PySCF's, by up to 0.6 eV, and some metals' were off by as large a share or more. A small shift whose initial- and final-state parts nearly cancel can be off by a larger one. A member with unlike atoms of an element gives the sort that its note names. Unless the quantity names an element, that atom can be of another element from one member to the next, as the one that binds comes first. Outside metals each face has its own zero, its vacuum level, so a change of binding energy between faces includes that of their potentials, and spectra wouldn't show it as it stands. Members can differ in their site and coverage, and their own records have the known errors."], "members": [{"member": "bare α-Al₂O₃(0001)", "note": "2p3/2 of Cl in SiMe3Cl, bonded to Si, and to Al of the surface; counted from free SiMe3Cl's Cl bonded to Si; its sort is unchecked against measurements", "r²SCAN": 0.66, "HSE06": 0.66, "PBEsol": 0.6}, {"member": "bare α-Al₂O₃(1-102)", "note": "2p3/2 of Cl in SiMe3Cl, bonded to Si, and to Al of the surface; counted from free SiMe3Cl's Cl bonded to Si; its sort is unchecked against measurements", "r²SCAN": 0.23, "HSE06": 0.21, "PBEsol": 0.16}, {"member": "bare amorphous Al₂O₃", "note": "2p3/2 of Cl in SiMe3Cl, bonded to Si, and to Al of the surface; counted from free SiMe3Cl's Cl bonded to Si; its sort is unchecked against measurements", "r²SCAN": 1.05, "HSE06": 1.06, "PBEsol": 0.95}], "agreement": {"margin": 0.1, "all methods": {"on_each_member's_sign": {"agree": 3, "disagree": 0}, "on_each_pair's_order": {"agree": 3, "disagree": 0}}, "HSE06 against r²SCAN": {"on_each_member's_sign": {"agree": 3, "disagree": 0}, "on_each_pair's_order": {"agree": 3, "disagree": 0}, "mean_difference": -0.00333, "mean_absolute_difference_as_percent_of_the_mean_size": 1.5, "mean_absolute_difference_in_changes_between_members_as_percent_of_their_mean_size": 3.7}, "PBEsol against r²SCAN": {"on_each_member's_sign": {"agree": 3, "disagree": 0}, "on_each_pair's_order": {"agree": 3, "disagree": 0}, "mean_difference": -0.0767, "mean_absolute_difference_as_percent_of_the_mean_size": 11.9, "mean_absolute_difference_in_changes_between_members_as_percent_of_their_mean_size": 4.9}}}, {"quantity": "C 1s binding energy from the clean face's vacuum level, in eV", "methods_and_checks": ["Plane-wave PAW DFT in VASP 6.6.1, as the difference of total energies with and without a core hole, corrected on a surface for the hole's periodic images. Each functional takes the same structure, which r²SCAN+rVV10 in our DFT code relaxed, mostly from a learned potential's proposal. Each element's binding energies are tied to one measured line, so the functionals' agreement on their size shows little, and it's their changes between members that test them. The runs have a frozen core, and on our test molecules r²SCAN's 2p shifts of Al, Si, P and S were on average 6 to 7% larger than all-electron PySCF's, by up to 0.6 eV, and some metals' were off by as large a share or more. A small shift whose initial- and final-state parts nearly cancel can be off by a larger one. A member with unlike atoms of an element gives the sort that its note names. Unless the quantity names an element, that atom can be of another element from one member to the next, as the one that binds comes first. Outside metals each face has its own zero, its vacuum level, so a change of binding energy between faces includes that of their potentials, and spectra wouldn't show it as it stands. Members can differ in their site and coverage, and their own records have the known errors."], "members": [{"member": "bare α-Al₂O₃(0001)", "note": "1s of C in SiMe3Cl, bonded to 3 H and Si; its sort is unchecked against measurements", "r²SCAN": 289.76, "HSE06": 289.79, "PBEsol": 289.77}, {"member": "bare α-Al₂O₃(1-102)", "note": "1s of C in SiMe3Cl, bonded to 3 H and Si; its sort is unchecked against measurements", "r²SCAN": 289.8, "HSE06": 289.82, "PBEsol": 289.78}, {"member": "bare amorphous Al₂O₃", "note": "1s of C in SiMe3Cl, bonded to 3 H and Si; its sort is unchecked against measurements", "r²SCAN": 290.34, "HSE06": 290.38, "PBEsol": 290.32}], "agreement": {"margin": 0.1, "all methods": {"on_each_member's_sign": {"agree": 3, "disagree": 0}, "on_each_pair's_order": {"agree": 2, "disagree": 0, "too_close_to_tell": 1}}, "HSE06 against r²SCAN": {"on_each_member's_sign": {"agree": 3, "disagree": 0}, "on_each_pair's_order": {"agree": 2, "disagree": 0, "too_close_to_tell": 1}, "mean_difference": 0.03, "mean_absolute_difference_as_percent_of_the_mean_size": 0.0, "mean_absolute_difference_in_changes_between_members_as_percent_of_their_mean_size": 3.4}, "PBEsol against r²SCAN": {"on_each_member's_sign": {"agree": 3, "disagree": 0}, "on_each_pair's_order": {"agree": 2, "disagree": 0, "too_close_to_tell": 1}, "mean_difference": -0.01, "mean_absolute_difference_as_percent_of_the_mean_size": 0.0, "mean_absolute_difference_in_changes_between_members_as_percent_of_their_mean_size": 5.2}}}, {"quantity": "shift from free SiMe3Cl's C bonded to 3 H and Si, in eV", "methods_and_checks": ["Plane-wave PAW DFT in VASP 6.6.1, as the difference of total energies with and without a core hole, corrected on a surface for the hole's periodic images. Each functional takes the same structure, which r²SCAN+rVV10 in our DFT code relaxed, mostly from a learned potential's proposal. Each element's binding energies are tied to one measured line, so the functionals' agreement on their size shows little, and it's their changes between members that test them. The runs have a frozen core, and on our test molecules r²SCAN's 2p shifts of Al, Si, P and S were on average 6 to 7% larger than all-electron PySCF's, by up to 0.6 eV, and some metals' were off by as large a share or more. A small shift whose initial- and final-state parts nearly cancel can be off by a larger one. A member with unlike atoms of an element gives the sort that its note names. Unless the quantity names an element, that atom can be of another element from one member to the next, as the one that binds comes first. Outside metals each face has its own zero, its vacuum level, so a change of binding energy between faces includes that of their potentials, and spectra wouldn't show it as it stands. Members can differ in their site and coverage, and their own records have the known errors."], "members": [{"member": "bare α-Al₂O₃(0001)", "note": "1s of C in SiMe3Cl, bonded to 3 H and Si; counted from free SiMe3Cl's C bonded to 3 H and Si; its sort is unchecked against measurements", "r²SCAN": -0.39, "HSE06": -0.38, "PBEsol": -0.42}, {"member": "bare α-Al₂O₃(1-102)", "note": "1s of C in SiMe3Cl, bonded to 3 H and Si; counted from free SiMe3Cl's C bonded to 3 H and Si; its sort is unchecked against measurements", "r²SCAN": -0.35, "HSE06": -0.35, "PBEsol": -0.41}, {"member": "bare amorphous Al₂O₃", "note": "1s of C in SiMe3Cl, bonded to 3 H and Si; counted from free SiMe3Cl's C bonded to 3 H and Si; its sort is unchecked against measurements", "r²SCAN": 0.19, "HSE06": 0.22, "PBEsol": 0.12}], "agreement": {"margin": 0.1, "all methods": {"on_each_member's_sign": {"agree": 3, "disagree": 0}, "on_each_pair's_order": {"agree": 2, "disagree": 0, "too_close_to_tell": 1}}, "HSE06 against r²SCAN": {"on_each_member's_sign": {"agree": 3, "disagree": 0}, "on_each_pair's_order": {"agree": 2, "disagree": 0, "too_close_to_tell": 1}, "mean_difference": 0.0133, "mean_absolute_difference_as_percent_of_the_mean_size": 4.3, "mean_absolute_difference_in_changes_between_members_as_percent_of_their_mean_size": 5.2}, "PBEsol against r²SCAN": {"on_each_member's_sign": {"agree": 3, "disagree": 0}, "on_each_pair's_order": {"agree": 2, "disagree": 0, "too_close_to_tell": 1}, "mean_difference": -0.0533, "mean_absolute_difference_as_percent_of_the_mean_size": 17.2, "mean_absolute_difference_in_changes_between_members_as_percent_of_their_mean_size": 6.9}}}, {"quantity": "shift from the substrate's own line, of a surface atom that the species has changed, in eV", "methods_and_checks": ["Plane-wave PAW DFT in VASP 6.6.1, as the difference of total energies with and without a core hole, corrected on a surface for the hole's periodic images. Each functional takes the same structure, which r²SCAN+rVV10 in our DFT code relaxed, mostly from a learned potential's proposal. Each element's binding energies are tied to one measured line, so the functionals' agreement on their size shows little, and it's their changes between members that test them. The runs have a frozen core, and on our test molecules r²SCAN's 2p shifts of Al, Si, P and S were on average 6 to 7% larger than all-electron PySCF's, by up to 0.6 eV, and some metals' were off by as large a share or more. A small shift whose initial- and final-state parts nearly cancel can be off by a larger one. A member with unlike atoms of an element gives the sort that its note names. Unless the quantity names an element, that atom can be of another element from one member to the next, as the one that binds comes first. Outside metals each face has its own zero, its vacuum level, so a change of binding energy between faces includes that of their potentials, and spectra wouldn't show it as it stands. Members can differ in their site and coverage, and their own records have the known errors."], "members": [{"member": "bare α-Al₂O₃(0001)", "note": "2p3/2 of surface Al bonded to 3 O, and to Cl of the species; its sort is unchecked against measurements", "r²SCAN": -0.03, "HSE06": 0.03, "PBEsol": 0.05}, {"member": "bare α-Al₂O₃(1-102)", "note": "2p3/2 of surface Al bonded to 5 O, and to Cl of the species; its sort is unchecked against measurements", "r²SCAN": 0.23, "HSE06": 0.27, "PBEsol": 0.21}, {"member": "bare amorphous Al₂O₃", "note": "2p3/2 of surface Al bonded to 3 O, and to Cl of the species; its sort is unchecked against measurements", "r²SCAN": -0.41, "HSE06": -0.38, "PBEsol": -0.35}], "agreement": {"margin": 0.1, "all methods": {"on_each_member's_sign": {"agree": 2, "disagree": 0, "too_close_to_tell": 1}, "on_each_pair's_order": {"agree": 3, "disagree": 0}}, "HSE06 against r²SCAN": {"on_each_member's_sign": {"agree": 2, "disagree": 0, "too_close_to_tell": 1}, "on_each_pair's_order": {"agree": 3, "disagree": 0}, "mean_difference": 0.0433, "mean_absolute_difference_as_percent_of_the_mean_size": 19.4, "mean_absolute_difference_in_changes_between_members_as_percent_of_their_mean_size": 4.7}, "PBEsol against r²SCAN": {"on_each_member's_sign": {"agree": 2, "disagree": 0, "too_close_to_tell": 1}, "on_each_pair's_order": {"agree": 3, "disagree": 0}, "mean_difference": 0.04, "mean_absolute_difference_as_percent_of_the_mean_size": 23.9, "mean_absolute_difference_in_changes_between_members_as_percent_of_their_mean_size": 15.6}}}]}